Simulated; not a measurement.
{"formula": "MnFeIrAl", "space_group": "F-43m", "property": "Mössbauer parameters", "of": {"nucleus": "193Ir"}, "method": {"name": "r²SCAN", "program": "dft", "known_error": "These runs use the DFT code's usual PAW data, as the ground state did."}, "notes": ["The hyperfine field rests on the calculated magnetic order, leaves out its orbital and dipolar parts, which can be as large, and isn't given as a value. It has hardly been tested at this nucleus, and may be several times off.", "Spin–orbit coupling is left out, which can move the gradients at and beside Ir. In our tests it moved some heavy elements' by next to nothing, and Bi's in Bi₂Se₃ by over half.", "The gradients are those of the magnetic state, whose order, uneven filling of the orbitals or slight distortion can give a site a gradient or an asymmetry that the structure's symmetry forbids.", "The remaining notes are on the crystal's structure and ground state.", "r²SCAN puts the magnetic metals Cr, Fe and Co too low in energy beside many of their compounds, so one that has been made can seem unstable, most of all where that element is among its competing phases.", "r²SCAN can give a metal moments that are too large, or that the real one lacks, and can choose the wrong order."], "caution": "The crystal's structure or ground state is in some doubt; see the notes after the results.", "values": {"sites": {"Ir": {"isomer_shift_mm_per_s": 0.7, "quadrupole_splitting_mm_per_s": 0.66, "Vzz_1e21_V_per_m2": 4.28, "asymmetry": 0, "Vzz_axis": "along ⟨111⟩ (along its bonds to Al and Mn)", "contact_hyperfine_field_T": null}}}, "structure": {"cell": {"a": 5.95}, "sites": [["Mn", "4a", 0, 0, 0], ["Fe", "4c", 0.25, 0.25, 0.25], ["Ir", "4d", 0.75, 0.75, 0.75], ["Al", "4b", 0.5, 0.5, 0.5]], "relaxed_in": "r²SCAN", "starting_structure": "a calculated one from the Open Quantum Materials Database"}, "ground_state": {"method": "r²SCAN", "program": "dft", "energy_above_hull_meV_per_atom": 87, "magnetic_order": "antiferromagnetic"}, "notes_on_the_results": {"notes": ["The parameters are for atoms at rest. Velocities are for the γ ray of 73 keV. The splitting has the sign of eQVzz, for the ground level's tabulated quadrupole moment Q of +751 mb (Stone, IAEA, INDC(NDS)-0833, 2021).", "At Ir the calculation gives a contact hyperfine field of size 16.4 T.", "By Löwdin's projections in the DFT code, Ir's d orbitals hold 8.18 electrons, and dxy + dx²−y² − (dxz + dyz)/2 − dz² is +0.09, with z along the axis of Vzz. These counts move charge from anions to cations, so they compare only between sites with like neighbours, and to about 0.03 electron. A positive imbalance makes Vzz more positive, but uneven p orbitals, which aren't counted, often outweigh it.", "The isomer shift is against Ir metal, from the density at the nucleus by a straight line that is fitted to the measured shifts of 7 sites. So few sites make the known error itself unsure, and five of them are complex ions, which we calculated in salts of our own choice.", "The structure's symmetry would allow no gradient at Ir, but the magnetic order, or a distortion too slight to be shown, breaks that symmetry.", "The remaining notes are on the crystal's structure and ground state.", "In its magnetic order, a distortion strains the crystal by up to 1.1% and shifts atoms by up to 0.04 Å, which is averaged out in the structure that is given."]}, "run_times": {"this_property": ["r²SCAN single point with electric field gradients (8 atoms, 4,000 k-points, spin-polarised): 65 s on 16 vCPUs (Intel Xeon).", "r²SCAN single point with electric field gradients on a coarser k-mesh as a check (8 atoms, 2,025 k-points, spin-polarised): 2.6 min on 4 vCPUs (Intel Xeon).", "r²SCAN single point (8 atoms, 864 k-points, spin-polarised): 82 s on 4 vCPUs (Intel Xeon).", "Together these used 33 vCPU-minutes."]}}